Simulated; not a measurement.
{"formula": "MgHf2Zr2", "space_group": "Cmcm", "property": "orbital make-up of the electronic states", "method": {"name": "r²SCAN, with Löwdin's projections of the states", "program": "our DFT code", "known_error": "In our tests on 61 crystals, our DFT code and VASP agreed within 0.05 eV on a centre and 1 point on a share nine times in ten, but another choice of orbitals often changes a share by 10 to 60% of itself, and typically moves a centre by 0.1 eV, or by 0.3 for an early metal's d and 0.7 for a metal's p."}, "notes": ["Our DFT code projects the states on free atoms' orbitals, made orthogonal by Löwdin's method, and our own script averages over energy, so counts and shares are approximate.", "A shell's centre is the mean energy of the middle 80% of its filled states, over all its element's atoms, and its marks are the means around their 10% and 90% points. Its count includes its share of the bonds, so a formally empty shell has one too.", "Energies are from the Fermi level, and states are counted down to −17 eV. A shell may have gaps between its marks, so its centre is a mean and needn't be a level. Weight in a distant band can pull a mark far out, and the centre too.", "Densities of states are of both spins, and are converged to about 5%, except beside narrow peaks and in dips. Those at the Fermi level are averaged over about 0.1 eV, so beside a steep edge they take in its tail.", "The rest of the states lies in shells that aren't named, such as most elements' outer s, or in no orbital, as between the atoms. Most metals' empty p shells aren't projected on, so their neighbours' counts and shares take in part of that weight.", "These states are calculated without spin–orbit coupling, which would split Hf 5d."], "caution": "The crystal's structure or ground state is in some doubt; see the notes after the results.", "values": {"filled_shells": {"Hf 5d": {"electrons_per_atom": 3.1, "centre_eV": -1.6, "lower_mark_eV": -3.1, "upper_mark_eV": -0.5}, "Zr 4d": {"electrons_per_atom": 3.3, "centre_eV": -1.32, "lower_mark_eV": -3.0, "upper_mark_eV": -0.3}}, "states_at_the_fermi_level_per_eV_per_atom": 0.67, "mean_states_per_eV_per_atom_in_ranges_from_the_fermi_level": {"−1.5 to 0 eV": 1.08, "−0.3 to 0 eV": 0.77, "0 to 0.3 eV": 0.64, "0 to 1.5 eV": 1.08}, "shares_at_the_fermi_level_percent": {"Zr 4d": 55, "Hf 5d": 30, "the rest": 14}, "states_at_the_fermi_level_per_eV_per_atom_of_its_element": {"Hf 5d": 0.51, "Zr 4d": 0.93}}, "structure": {"cell": {"a": 16.092, "b": 5.494, "c": 5.141}, "sites": [["Mg", "4c", 0, 0.1789, 0.25], ["Hf", "8g", 0.2034, 0.1645, 0.25], ["Zr", "8g", 0.1038, 0.6811, 0.25]], "relaxed_in": "r²SCAN", "starting_structure": "a calculated one from the Alexandria database"}, "ground_state": {"method": "r²SCAN", "program": "our DFT code", "energy_above_hull_meV_per_atom": 55, "magnetic_order": "ferromagnetic", "kind_of_order_is_decided_in_this_method": false}, "notes_on_the_results": {"notes": ["Within 1.5 eV of the Fermi level the density of states, per eV and atom and averaged over about 0.1 eV, is highest (1.40) at −0.80 eV. It stays above half of that from −2.23 to −0.03 eV, which reaches beyond those 1.5 eV. Within 1.5 eV of the Fermi level it is lowest (0.59) at +0.10 eV.", "The remaining notes are on the crystal's structure and ground state.", "The magnetic order is undecided, since the lowest states are too close to rank with confidence. DFT often gives a metal weak moments that the real one lacks, so this one's may not be real."]}, "run_times": {"this_property": ["Our DFT code, r²SCAN single point with density of states (10 atoms, 7×7×7 k-mesh, 13×13×13 k-mesh for the density of states, spin-polarised): 2.6 min on 16 vCPUs (Intel Xeon)."]}}